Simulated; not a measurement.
{"formula": "Sb3Te", "space_group": "R-3m", "property": "Bader charges", "method": {"name": "r²SCAN+rVV10, with Bader's analysis of the density", "program": "our DFT code", "known_error": "In our tests on over 100 crystals, our DFT code's and VASP's mean charges of an element differed by 0.01 e in the median, and by about 0.3 e at most, in perchlorates, where our DFT code's match a calculation with all the electrons."}, "notes": ["Sites are numbered by element in the order of the structure's list, and are given only where an element's atoms differ by 0.05 e or more.", "A Bader charge is not an oxidation state: in a salt it's usually smaller, and in an alloy it also counts how the atoms share the space.", "Our own script averages the atoms' charges, and gives any maximum of the density on a bond between two like atoms of a non-metal or metalloid to those atoms.", "Electrons between the atoms, as in an electride, count as an atom's unless the density has a maximum there.", "The values leave out spin–orbit coupling."], "values": {"mean_charges_e": {"Sb": 0.09, "Te": -0.27}, "charges_of_unlike_sites_e": {"Sb1": -0.09, "Sb2": 0.18}, "mean_basin_volumes_Å3": {"Sb": 28.9, "Te": 32.7}}, "structure": {"cell": {"a": 4.377, "c": 21.591}, "sites": [["Sb", "3a", 0, 0, 0], ["Sb", "6c", 0, 0, 0.2534], ["Te", "3b", 0, 0, 0.5]], "relaxed_in": "r²SCAN+rVV10", "starting_structure": "a calculated one from the Alexandria database"}, "ground_state": {"method": "r²SCAN+rVV10", "program": "our DFT code", "energy_above_hull_meV_per_atom": 83, "magnetic_order": "none"}, "run_times": {"this_property": ["Our DFT code, r²SCAN+rVV10 single point with Bader charges (4 atoms, 2,048 k-points): 23 s on 4 vCPUs (AMD EPYC)."]}}